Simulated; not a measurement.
{"formula": "ZnV2O6", "space_group": "C2/m", "property": "barrier to an ion's migration", "of": {"ion": "Zn", "charge": 2, "mechanism": "vacancy", "path": "the easiest"}, "method": {"name": "r²SCAN in a supercell, on paths from nudged elastic bands in the learned potential PET-MAD", "program": "The DFT code, with UPET 0.3.1 and ASE 3.30 for the paths", "known_error": "For doubly charged ions in crystals without moments we have compared only four barriers with measurements, which plain r²SCAN missed by 0.1 to 0.3 eV, three of them too low."}, "notes": ["The barrier is the least energy, above the lowest form of one isolated vacancy, at which the hops that were found join into an endless path. The energy to make the vacancy, its binding to other defects, and zero-point motion are left out.", "The supercell has 72 atoms and repeats every 9.3 Å, with the crystal's lattice held. The vacancy is made by removing Zn²⁺, against a uniform background charge, so no polaron goes with it.", "The potential's own figures and the size corrections come from structures that the learned potential PET-MAD relaxed and DFT didn't. The potential was trained on r²SCAN, and has no notion of charge.", "Each energy has its own size correction, for the strain between the defect and its periodic copies, which the potential finds in a cell of 288 atoms. By a sum over point charges, the charge's interaction with its copies makes the barrier too high by about 0.7 eV divided by the static permittivity, which wasn't calculated.", "The search follows a limited number of forms and hops, and can miss a lower path.", "Fixed settings of the search for hops, unless a run says otherwise: BFGS relaxes the defect's forms to 0.015 eV/Å or for 150 steps, whichever comes first. Each hop is first relaxed halfway along, in up to 5 of the roomiest ways past the atoms in between. Only hops that may bear on a barrier, and a few more, get a band, by one of those ways. Another way gets one only if its middle lies below that band's top, so a lower way can be missed. A band starts with 5 to 9 images between its ends, and has springs of 1 eV/Å² and the improved tangent. FIRE moves it to 0.3 eV/Å or for 25 steps, and then, with its top image climbing and looser limits for the others, to 0.04 eV/Å or for 80 steps. A band that passes a resting place is split there. A top image that hasn't settled is then moved on its own, by BFGS. A hop is given up if its ends relax to other places, if over 0.12 eV/Å is left on its top image, or if an atom jumps over 2.2 Å between images. In a larger cell BFGS relaxes each form and saddle to 0.01 eV/Å or for 110 steps, with a saddle kept from moving along its band. Any band still running 120 minutes into the search is stopped, and so is any relaxation at 180 minutes.", "Fixed settings of DFT's correction of a hop: it takes up to 10 quasi-Newton steps, which start from the potential's force constants and move no atom over 0.2 Å. They end once the next is predicted to change the energy by under 0.02 eV, or 0.06 after the last that is allowed, and that change is added. A saddle whose first forces reach 0.15 eV/Å (rms) is also tested by a step off it, if any step is left.", "The remaining notes are on the crystal's structure and ground state.", "A measured crystal that otherwise matches it is reported with a distortion to a lower symmetry, which the calculated one lacks.", "In our tests on thirteen oxides of pentavalent V, the gap in r²SCAN was from 13% narrower than the measured one to 30% wider, and more often wider."], "structure": {"cell": {"a": 9.265, "b": 3.478, "c": 6.632, "beta": 110.34}, "sites": [["Zn", "2a", 0, 0, 0], ["V", "4i", 0.1958, 0, 0.6607], ["O", "4i", 0.0379, 0, 0.7276], ["O", "4i", 0.3059, 0, 0.4325], ["O", "4i", 0.3458, 0, 0.8888]], "relaxed_in": "r²SCAN", "starting_structure": "a calculated one from the Materials Project"}, "values": {"barrier_eV": 0.7, "path_crosses_the_crystal": "along b", "hops_calculated_in_DFT": [{"between": "two Zn sites", "length_Å": 3.48, "direction": "along b", "saddle_above_the_lowest_form_eV": 0.7}], "neighbours_of_the_moving_ion": {"at_the_limiting_saddle": "3 O at 1.83 to 1.91 Å", "nearest_other_atom_there": "O at 2.45 Å", "nearest_O_there_had_they_not_moved": "1.47 to 1.94 Å", "nearest_O_when_it_is_on_its_lattice_site": "6 at 1.96 to 2.21 Å"}, "size_correction_in_the_barrier_eV": 0.04, "by_the_learned_potential_alone": {"barrier_eV": 0.6, "energies_along_the_limiting_hop_without_size_correction_eV": [0.0, 0.09, 0.27, 0.56, 0.38, 0.56, 0.29, 0.1, 0.0], "limiting_hop_bows_by_Å": 0.9}}, "ground_state": {"method": "r²SCAN", "program": "dft", "energy_above_hull_meV_per_atom": 4, "magnetic_order": "none"}, "notes_on_the_results": {"notes": ["In the potential, and before any correction for the cell's size, the limiting hop has a resting place on the way, 0.18 eV below the saddle.", "On the potential's vacancy and saddle, r²SCAN found forces of 0.11 eV/Å (rms). Relaxing them in r²SCAN moved atoms by up to 0.07 Å. That took 1 step for the vacancy and 1 step for the saddle.", "Of 2 candidate hops, the potential has a finished band for each. With no correction for the cell's size, it has the limiting hop's top at 0.56 eV. The lowest hop that this calculation left to the potential is one of 4.95 Å along ⟨110⟩, with its top at 1.92 eV.", "By the potential alone, on structures that it relaxed and with its size corrections, joining hops into one network in the ab plane takes 1.4 eV more than its own easiest path.", "No barrier is given for all three directions, since Zn's sites don't join up in all three directions by hops of up to 6.3 Å, the longest that the search follows.", "In the supercell the potential has 0.56 eV for the saddle that limits its own easiest path, and on the same structures, with no atom moved, a second potential, PET-OMat, has 0.57 eV."]}, "run_times": {"this_property": ["The learned potential PET-MAD, relaxations and nudged elastic bands for a vacancy's hops, then single points of the smaller cell in PET-OMat (71 atoms, at least 2 paths, minima and saddles relaxed again with 287 atoms): 9.3 min on 16 vCPUs (AMD EPYC).", "The learned potential PET-MAD, finite-difference Hessian to precondition DFT's steps, 2 runs (71 atoms): 80 s each on 4 vCPUs (AMD EPYC).", "r²SCAN single point, 4 runs (71 atoms, 1 k-point, charged cell): 20 to 39 s each on 4 vCPUs, summing to 1.7 min.", "Together these used 2.8 vCPU-hours."]}}